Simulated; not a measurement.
{"formula": "TlInSnBr6", "space_group": "P312", "property": "Bader charges", "method": {"name": "r²SCAN+rVV10, with Bader's analysis of the density", "program": "our DFT code", "known_error": "In our tests on over 100 crystals, our DFT code's and VASP's mean charges of an element differed by 0.01 e in the median, and by about 0.3 e at most, in perchlorates, where our DFT code's match a calculation with all the electrons."}, "notes": ["A Bader charge is not an oxidation state: in a salt it's usually smaller, and in an alloy it also counts how the atoms share the space.", "Our own script averages the atoms' charges, and gives any maximum of the density on a bond between two like atoms of a non-metal or metalloid to those atoms.", "The values leave out spin–orbit coupling.", "The remaining notes are on the crystal's structure and ground state.", "Without spin–orbit coupling, the gap in r²SCAN+rVV10 of a halide of Tl or Pb is typically about 10% too narrow.", "With spin–orbit coupling a gap in r²SCAN+rVV10 is usually too narrow, so it needn't be nearer the real one than the gap without."], "structure": {"cell": {"a": 7.356, "c": 6.828}, "sites": [["Tl", "1a", 0, 0, 0], ["In", "1d", "1/3", "2/3", 0.5], ["Sn", "1f", "2/3", "1/3", 0.5], ["Br", "6l", 0.029, 0.381, 0.2663]], "relaxed_in": "r²SCAN+rVV10", "starting_structure": "a calculated one from the Alexandria database"}, "values": {"mean_charges_e": {"Tl": 0.73, "In": 1.54, "Sn": 1.2, "Br": -0.58}, "mean_basin_volumes_Å3": {"Tl": 33.1, "In": 15.3, "Sn": 23.9, "Br": 39.8}}, "ground_state": {"method": "r²SCAN+rVV10", "program": "our DFT code", "energy_above_hull_meV_per_atom": 53, "magnetic_order": "none"}, "notes_on_the_results": {"notes": ["The basins leave out 3% of the cell, where the density is under 0.001 electrons per bohr³."]}, "run_times": {"this_property": ["Our DFT code, r²SCAN+rVV10 single point with Bader charges (9 atoms, 150 k-points): 33 s on 4 vCPUs (Intel Xeon)."]}}